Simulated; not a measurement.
{"reaction": "SiPh(OMe)3 + H2O → SiPh(OH)(OMe)2 + MeOH", "what": "Exchange of OMe in trimethoxy(phenyl)silane with H2O, in the gas", "ligands": {"Ph": "phenyl", "OMe": "methoxo", "OH": "hydroxo"}, "about": "Each species is calculated as one uncharged molecule in vacuum, in its lowest form found, whatever its form in a real solid, liquid or vapour. Molecules are chosen to fill series, and some have never been made.", "series": ["Exchange of OMe in Si(OMe)3Z with H2O, in the gas", "Exchange of OMe in SiPh(OMe)3 with a co-reactant, in the gas"], "method": {"program": "The DFT code, in Gaussian basis sets, with all electrons and scalar relativity (X2C).", "structures": "Shapes, conformers and spins were searched with the learned potential OrbMol-v2. The lowest few of each spin were then relaxed in PBE0-D3(BJ), which also gave the harmonic vibrations. That used x2c-TZVPPall on C and H, and the energies' basis on other atoms.", "energies": "Single points on those structures, each with a search for lower electronic states, in x2c-TZVPPall (quadruple zeta from K on) with added diffuse functions, and with no counterpoise correction. Open shells are unrestricted, and so is a singlet where that lowers it. Each species has the spin that is lowest in ωB97M-V, which is the main method. ωB97M(2) is a double hybrid.", "CCSD(T)": "On restricted Hartree–Fock orbitals, in x2c-TZVPPall, plus MP2's change on going to x2c-QZVPPall with added diffuse functions. Hf to Hg instead have cc-pwCVTZ-PP and cc-pwCVQZ-PP, with core potentials. The valence is correlated, with any shells just under it, and the rest is frozen. It isn't extrapolated to a complete basis.", "thermal_terms": "An ideal gas at 1 bar, of rigid rotors with PBE0-D3(BJ)'s unscaled harmonic vibrations. The entropy of modes under about 100 cm⁻¹ is damped by Grimme's formula. Only one conformer counts, so entropies and free energies of floppy molecules are rough. All the methods share these terms, and the spin–orbit shift.", "charges_and_bond_orders": "Intrinsic charges and spin populations come from the DFT code's own form of intrinsic atomic orbitals, and bond orders are Wiberg–Mayer indices in similar orbitals.", "spin_orbit_coupling": "Only degenerate radicals' first-order lowering is counted, from their PBE0 orbitals, or for a free atom from the DFT code's built-in PBE atom."}, "check_against_measurements": "This reaction counts as unchecked, as the check had too few cases like it. On 30 measured exchange enthalpies (nearly all the mean, per ligand, of replacing all of a centre's halides, methyls or hydrides with HF or water), ωB97M-V is off by a mean of 5 kJ/mol (11%), and passes the marks that were set beforehand.", "check_of_the_search": "Of 139 random reactions that were searched again, with 2.5 times the effort and other random starts, 0 of 263 species and 2 of 32 saddles came out over 4 kJ/mol lower. The largest fall in a barrier was 41 kJ/mol (13%). The reaction enthalpies moved by a mean of 0.1 kJ/mol (0.04%). That leaves out 1 whose repeat hadn't ended.", "products_less_reactants": {"enthalpy_at_298_K_kJ_per_mol": {"ωB97M-V": 3.8, "PBE0-D3(BJ)": 2.7, "r²SCAN-D4": 2.6, "ωB97M(2)": 4.2, "CCSD(T)": 5.1}, "agreement": "The 5 values leave its sign open, as at least one is within 4 kJ/mol of zero. They span 3 kJ/mol.", "its_parts_kJ_per_mol": {"ωB97M-V electronic energy": 3.1, "spin–orbit shift": 0.0, "PBE0-D3(BJ) zero-point energy": 4.0, "heating to 298 K": -3.3}, "PBE0-D3(BJ)_entropy_at_298_K_J_per_mol_K": 15, "ωB97M-V_Gibbs_energy_at_1_bar_kJ_per_mol": {"298 K": -1, "500 K": -5, "700 K": -11}, "D3(BJ)_dispersion's_part_of_PBE0's_value_kJ_per_mol": 4.4}, "barrier": {"path": "One step, in the reactant's spin, in which one molecule of the co-reactant binds to the centre, and passes a hydrogen to the leaving ligand's donor atom. No other mechanism was searched, and one may be faster. Any complex of the two reactants isn't calculated here. Where a Lewis acid meets a base such as NH3 or H2O, the barrier from their complex can be higher by 100 kJ/mol or more.", "search": "It's the lowest found in 40 tries with the learned potential OrbMol-v2, refined in PBE0-D3(BJ). Only the potential's own saddle, which lies close by, was followed downhill to both sides.", "check_against_measurements": "This kind of step is unchecked, as the check had no such case. A check on 9 measured activation energies (of β-hydride elimination from alkyls of B, Al and Ga, and of the decay of SiH4, Si2H6 and GeH4) missed its marks, as only 5 gave a saddle in PBE0. With ωB97M-V added for such saddles, 9 of the same cases give one, and ωB97M-V is off by a mean of 10 kJ/mol (6.3%), and most on Si2H6, whose saddle lies under its products. Its changes between like molecules are 83% off, and too few are clear for a verdict.", "from_the_separate_reactants_to_the_saddle_without_tunnelling": {"enthalpy_at_298_K_kJ_per_mol": {"ωB97M-V": 91.2, "PBE0-D3(BJ)": 87.7, "r²SCAN-D4": 82.2, "ωB97M(2)": 95.1, "CCSD(T)": 97.2}, "agreement": "The 5 values agree on its sign. They span 15 kJ/mol, or 16% of ωB97M-V's.", "its_parts_kJ_per_mol": {"ωB97M-V electronic energy": 95.0, "spin–orbit shift": 0.0, "PBE0-D3(BJ) zero-point energy": 3.9, "heating to 298 K": -7.7}, "PBE0-D3(BJ)_entropy_at_298_K_J_per_mol_K": -178, "ωB97M-V_Gibbs_energy_at_1_bar_kJ_per_mol": {"298 K": 144, "500 K": 179, "700 K": 214}, "D3(BJ)_dispersion's_part_of_PBE0's_value_kJ_per_mol": -11.6}, "saddle_in_PBE0-D3(BJ)": {"imaginary_wavenumber_cm⁻¹": 773, "breaking": [{"bond": "O–H", "length_Å": 1.292, "order": 0.34}, {"bond": "Si–O", "length_Å": 1.856, "order": 0.47}], "forming": [{"bond": "O–H", "length_Å": 1.122, "order": 0.48}, {"bond": "Si–O", "length_Å": 1.879, "order": 0.45}], "moving_hydrogen's_intrinsic_charge_e": 0.4, "centre's_intrinsic_charge_e": 1.62, "atoms_Å": "Si 0.000 0.000 0.000; C 1.149 -0.025 2.572; C 1.775 0.491 3.696; C 2.195 1.813 3.708; C 1.970 2.614 2.599; C 1.319 2.100 1.488; C 0.903 0.768 1.447; H 0.840 -1.065 2.567; H 1.940 -0.140 4.562; H 2.694 2.217 4.581; H 2.294 3.648 2.603; H 1.119 2.745 0.642; C -2.045 -1.710 0.590; O -1.583 -0.462 0.129; H -3.134 -1.710 0.515; H -1.770 -1.875 1.636; H -1.642 -2.533 -0.002; C 0.551 -0.633 -2.769; O 0.690 0.290 -1.699; H 0.859 -1.619 -2.430; H -0.488 -0.683 -3.103; H 1.186 -0.307 -3.593; C 2.014 -1.842 -0.003; O 0.643 -1.560 0.038; H 2.521 -1.330 -0.830; H 2.144 -2.919 -0.137; H 2.519 -1.546 0.922; O -0.641 1.656 -0.614; H -0.007 1.166 -1.627; H -1.599 1.625 -0.625"}}, "rates": {"method": "Transition-state theory for this one path, with no tunnelling or recrossing, for a free precursor molecule in 100 Pa of the co-reactant. It's capped where the step or its reverse would outrun the collisions of hard spheres 5 Å across. Where the two bind by over about 90 kJ/mol, most of the precursor can be held as their complex, and reacts more slowly than this. It's the forward rate alone, in the high-pressure limit, so a small molecule at a reactor's pressure can be far slower, and a surface far faster. The rates aren't checked against measurements, and an error of 10 kJ/mol changes one 8-fold at 300 °C. The methods share their entropies, whose error can be tenfold too, and isn't in the spread.", "200 °C": {"log10_of_the_rate_per_s": {"ωB97M-V": -9.3, "PBE0-D3(BJ)": -8.9, "r²SCAN-D4": -8.3, "ωB97M(2)": -9.7, "CCSD(T)": -9.9}, "spread_across_methods_in_powers_of_ten": 1.7, "in_ωB97M-V": {"set_by": "the saddle", "ΔH_kJ_per_mol": 91, "log10_of_the_prefactor_of_exp(−ΔH/RT)_per_s": 0.7}}, "300 °C": {"log10_of_the_rate_per_s": {"ωB97M-V": -7.4, "PBE0-D3(BJ)": -7.1, "r²SCAN-D4": -6.6, "ωB97M(2)": -7.8, "CCSD(T)": -8.0}, "spread_across_methods_in_powers_of_ten": 1.4, "in_ωB97M-V": {"set_by": "the saddle", "ΔH_kJ_per_mol": 91, "log10_of_the_prefactor_of_exp(−ΔH/RT)_per_s": 0.9}}, "400 °C": {"log10_of_the_rate_per_s": {"ωB97M-V": -6.1, "PBE0-D3(BJ)": -5.8, "r²SCAN-D4": -5.4, "ωB97M(2)": -6.4, "CCSD(T)": -6.5}, "spread_across_methods_in_powers_of_ten": 1.2, "in_ωB97M-V": {"set_by": "the saddle", "ΔH_kJ_per_mol": 92, "log10_of_the_prefactor_of_exp(−ΔH/RT)_per_s": 1.0}}}, "species": [{"species": "SiPh(OMe)3", "name": "trimethoxy(phenyl)silane", "formula": "C9H14O3Si", "spin": "singlet", "starts_relaxed": {"by the learned potential": 32, "by DFT, until clearly higher": 3}, "in_PBE0-D3(BJ)": {"bonds_to_the_centre": [{"ligand": "Ph", "count": 1, "distances_Å": {"Si–C": 1.852}, "bond_order": 0.8, "relaxed_force_constant_N_per_m": 316, "ligand's_intrinsic_charge_e": -0.31}, {"ligand": "OMe", "count": 3, "distances_Å": {"Si–O": 1.63}, "bond_order": 0.77, "relaxed_force_constant_N_per_m": 481, "ligand's_intrinsic_charge_e": -0.45}], "angles_degrees": {"C–Si–O": [107, 110, 114], "O–Si–O": [105, 107, 113]}, "centre's_charge_e": {"intrinsic": 1.68, "Bader": 3.18}, "dipole_moment_D": 0.94, "highest_filled_level_eV": -7.34, "orbital_gap_eV": 6.7, "zero_point_energy_kJ_per_mol": 578.7, "entropy_at_298_K_J_per_mol_K": 524, "strongest_harmonic_infrared_bands_[cm⁻¹,km/mol]": [[768, 156], [1147, 571], [1161, 179], [1216, 236], [3024, 183]], "atoms_Å": "Si 0.000 0.000 0.000; C 0.714 0.415 2.699; C 1.119 1.157 3.799; C 1.417 2.503 3.652; C 1.309 3.104 2.405; C 0.901 2.359 1.309; C 0.595 1.003 1.438; H 0.493 -0.640 2.824; H 1.206 0.684 4.770; H 1.736 3.085 4.508; H 1.545 4.155 2.288; H 0.823 2.831 0.337; C -2.369 -0.901 0.892; O -1.619 -0.178 -0.056; H -3.413 -0.894 0.578; H -2.302 -0.442 1.883; H -2.028 -1.938 0.959; C 0.030 0.437 -2.647; O 0.450 0.793 -1.348; H 0.329 -0.585 -2.896; H -1.056 0.517 -2.744; H 0.500 1.120 -3.354; C 1.979 -1.809 0.153; O 0.600 -1.522 0.087; H 2.481 -1.553 -0.785; H 2.097 -2.879 0.330; H 2.466 -1.263 0.967"}}, {"species": "H2O", "name": "water", "formula": "H2O", "smiles": "O", "spin": "singlet"}, {"species": "SiPh(OH)(OMe)2", "name": "hydroxydimethoxy(phenyl)silane", "formula": "C8H12O3Si", "spin": "singlet", "starts_relaxed": {"by the learned potential": 32, "by DFT, until clearly higher": 3}, "in_PBE0-D3(BJ)": {"bonds_to_the_centre": [{"ligand": "Ph", "count": 1, "distances_Å": {"Si–C": 1.852}, "bond_order": 0.79, "relaxed_force_constant_N_per_m": 315, "ligand's_intrinsic_charge_e": -0.32}, {"ligand": "OH", "count": 1, "distances_Å": {"Si–O": 1.634}, "bond_order": 0.8, "relaxed_force_constant_N_per_m": 484, "ligand's_intrinsic_charge_e": -0.45}, {"ligand": "OMe", "count": 2, "distances_Å": {"Si–O": 1.63}, "bond_order": 0.77, "relaxed_force_constant_N_per_m": 483, "ligand's_intrinsic_charge_e": -0.45}], "angles_degrees": {"C–Si–O": [107, 110, 114], "O–Si–O": [105, 107, 114]}, "centre's_charge_e": {"intrinsic": 1.69, "Bader": 3.18}, "dipole_moment_D": 0.93, "highest_filled_level_eV": -7.37, "orbital_gap_eV": 6.7, "zero_point_energy_kJ_per_mol": 504.2, "entropy_at_298_K_J_per_mol_K": 489, "strongest_harmonic_infrared_bands_[cm⁻¹,km/mol]": [[753, 129], [822, 142], [871, 209], [1145, 301], [1158, 178]], "atoms_Å": "Si 0.000 0.000 0.000; C 2.516 1.037 0.754; C 3.805 1.504 0.542; C 4.292 1.621 -0.752; C 3.489 1.273 -1.828; C 2.203 0.803 -1.611; C 1.695 0.676 -0.317; H 2.141 0.959 1.770; H 4.428 1.779 1.384; H 5.297 1.988 -0.921; H 3.866 1.369 -2.839; H 1.578 0.536 -2.456; O -0.854 0.188 -1.381; H -1.618 -0.377 -1.494; C 0.536 -2.132 1.539; O -0.025 -1.589 0.365; H 1.618 -1.972 1.571; H 0.346 -3.206 1.541; H 0.086 -1.692 2.433; C -0.846 2.151 1.373; O -0.661 0.756 1.292; H 0.084 2.693 1.174; H -1.605 2.490 0.662; H -1.181 2.393 2.382"}}, {"species": "MeOH", "name": "methanol", "formula": "CH4O", "smiles": "CO", "spin": "singlet"}], "run_times": ["search over shapes, conformers and spins, with the learned potential OrbMol-v2, 4 runs (3 to 27 atoms): 13 to 100 s each on 4 vCPUs (AMD EPYC).", "PBE0-D3(BJ) relaxations and vibrations, in the DFT code (27 atoms): 103 s on 16 vCPUs (AMD EPYC).", "single points in four functionals, with PBE0's charges and bond orders, in the DFT code, 2 runs (27 to 30 atoms): 78 to 87 s each on 16 vCPUs (AMD EPYC).", "PBE0-D3(BJ) relaxations and vibrations, in the DFT code, 2 runs (3 to 6 atoms): 7 to 16 s each on 4 vCPUs (AMD EPYC).", "single points in four functionals, with PBE0's charges and bond orders, in the DFT code, 2 runs (3 to 6 atoms): 13 to 20 s each on 4 vCPUs (AMD EPYC).", "PBE0-D3(BJ) relaxations and vibrations, in the DFT code (24 atoms): 157 s on 8 vCPUs (AMD EPYC).", "single points in four functionals, with PBE0's charges and bond orders, in the DFT code (24 atoms): 99 s on 8 vCPUs (AMD EPYC).", "CCSD(T) in a triple-zeta basis, and MP2 in a quadruple-zeta one, in the DFT code, 3 runs (24 to 30 atoms): 29 to 69 s each on one H200.", "CCSD(T) in a triple-zeta basis, and MP2 in a quadruple-zeta one, in the DFT code, 2 runs (3 to 6 atoms): 3 to 5 s each on 4 vCPUs (AMD EPYC).", "search for the saddle point, with the learned potential OrbMol-v2 (30 atoms): 1,155 s on 4 vCPUs (AMD EPYC).", "PBE0-D3(BJ) saddle search and vibrations, in the DFT code (30 atoms): 120 s on 16 vCPUs (AMD EPYC)."]}